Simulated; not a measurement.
{"formula": "SrAg2AuBr8", "space_group": "P2/m", "property": "band gap", "method": {"name": "HSE06, without phonons or spin–orbit coupling", "program": "dft", "known_error": "In our tests HSE06 and r²SCAN disagreed on which magnets are half-metals, as on Co₂MnSi and Co₂FeSi, and we have no test of one spin's gap against measurement."}, "notes": ["HSE06 exaggerates a metal's splitting of the spins, and can make a half-metal of one that really has no such gap, or no moments.", "The calculation keeps the crystal's symmetry, so it could miss a gap that needs orbitals or charges to order, or atoms to pair.", "The remaining notes are on the crystal's structure and ground state.", "Without a U, r²SCAN+rVV10 can turn an insulating oxide or halide with moments into a metal.", "r²SCAN+rVV10 can give a metal moments that are too large, or that the real one lacks, and can choose the wrong order."], "caution": "The crystal's structure or ground state is in some doubt; see the notes after the results.", "values": {"band_gap_eV": 0.0, "gap_of_one_spin_eV": 0.8, "sizes_of_the_largest_moments_within_atomic_spheres_μB": {"Br": 0.2, "Ag": 0.14}}, "structure": {"cell": {"a": 6.293, "b": 8.105, "c": 7.234, "beta": 89.58}, "sites": [["Ag", "2i", 0, 0.2616, 0], ["Sr", "1g", 0.5, 0, 0.5], ["Au", "1h", 0.5, 0.5, 0.5], ["Br", "2m", 0.1913, 0, 0.173], ["Br", "2n", 0.2382, 0.5, 0.1384], ["Br", "4o", 0.2588, 0.2919, 0.6441]], "relaxed_in": "r²SCAN+rVV10", "starting_structure": "a calculated one from the Alexandria database"}, "ground_state": {"method": "r²SCAN+rVV10", "program": "dft", "energy_above_hull_meV_per_atom": 91, "band_gap_eV": 0.0, "band_gap_with_spin_orbit_eV": 0.0, "magnetic_order": "ferromagnetic", "kind_of_order_is_decided_in_this_method": false}, "notes_on_the_results": {"notes": ["It is a half-metal in HSE06: the majority spin has a gap of 0.80 eV, with the Fermi level about 0.5 eV above the gap's lower edge.", "In r²SCAN+rVV10 it is a half-metal too.", "The remaining notes are on the crystal's structure and ground state.", "The crystal's strongest bonds, judged by their lengths, formed layers before its relaxation, and now form a three-dimensional network.", "The magnetic order is undecided, since the lowest states are too close to rank with confidence."]}, "run_times": {"this_property": ["HSE06 single point with band energies (12 atoms, 54 k-points, bands at 11 k-points, spin-polarised): 66 s on 32 vCPUs (Intel Xeon).", "PBEsol+U single point (12 atoms, 8 k-points, spin-polarised): 14 s on 4 vCPUs (Intel Xeon).", "HSE06 single point (12 atoms, 54 k-points, spin-polarised): 53 s on 32 vCPUs (Intel Xeon).", "Together these used 64 vCPU-minutes."]}}